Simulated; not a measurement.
{"formula": "Rb2ZrBi2", "space_group": "Ibam", "property": "relaxed structure and formation energy", "method": {"name": "r²SCAN+rVV10", "program": "our DFT code"}, "notes": ["A learned potential took the relaxation's first steps, and DFT finished it. No distortion of lower symmetry was looked for, except any that an order of spins or orbitals brings, so the crystal may be unstable against one.", "The values with spin–orbit coupling rest on a further run, with no atom moved. All the others leave it out. In our tests on six compounds, our DFT code and VASP differed by 0.01 eV per atom on average in the coupling's effect on the formation energy.", "The hull is built from a list of measured and predicted phases of these elements, in the same method. Most of those were relaxed by a learned potential and then loosely by DFT, which in a few left the potential's cell as it was.", "In our tests the cohesive energies of 22 transition metals missed by 0.4 eV per atom on average, and a compound carries its elements' errors in proportion.", "Without spin–orbit coupling, which lowers free atoms of Tl, Pb, Bi and Po, the cohesive energy is too high.", "Our list of phases has no other structure of this formula, so none was compared.", "Its two gaps alone don't show whether spin–orbit coupling has inverted the bands.", "Without spin–orbit coupling, the gap in r²SCAN+rVV10 of a compound of Pb, Bi or Po can be far wider than the real one, as it is in PbTe and Bi₂Te₃."], "caution": "Some of these results are doubtful; see the notes after them.", "values": {"formation_energy_eV_per_atom": -0.477, "energy_above_hull_meV_per_atom": 15, "cohesive_energy_eV_per_atom": 3.02, "band_gap_eV": 0.45, "gap_is_direct": false, "least_direct_gap_eV": 0.47, "density_g_per_cm3": 5.07, "volume_Å3_per_atom": 44.56, "magnetic_order": "none", "formation_energy_with_spin_orbit_eV_per_atom": -0.465, "band_gap_with_spin_orbit_eV": 0.37, "least_direct_gap_with_spin_orbit_eV": 0.39, "dimensions_of_bonding": 3, "is_polar": false, "nearest_neighbours_Å": {"Zr–Bi": 2.88, "Rb–Bi": 3.72}, "neighbours": {"Rb": "6 Bi at 3.72 to 4.33 Å, 2 Zr at 4.00 Å and 2 Rb at 4.47 Å", "Zr": "4 Bi at 2.88 Å, 2 Zr at 3.68 Å and 4 Rb at 4.00 Å", "Bi": "2 Zr at 2.88 Å (79° apart) and 6 Rb at 3.72 to 4.33 Å"}, "lowest_mixture_of_other_formulas": [{"formula": "Rb3Bi", "space_group": "Fm-3m", "share_of_atoms": 0.4, "formation_energy_eV_per_atom": -0.48, "structure_is_from": "the Materials Project"}, {"formula": "ZrBi", "space_group": "Cmcm", "share_of_atoms": 0.4, "formation_energy_eV_per_atom": -0.51, "structure_is_from": "the Materials Project"}, {"formula": "RbBi", "space_group": "P2_1/c", "share_of_atoms": 0.2, "formation_energy_eV_per_atom": -0.483, "structure_is_from": "the Materials Project"}], "energy_above_that_mixture_meV_per_atom": 15}, "structure": {"cell": {"a": 7.999, "b": 15.132, "c": 7.361}, "sites": [["Rb", "8j", 0.1581, 0.3502, 0], ["Zr", "4a", 0, 0, 0.25], ["Bi", "8j", 0.1932, 0.1051, 0]], "relaxed_in": "r²SCAN+rVV10", "before_relaxation": {"source": "a calculated one from the Alexandria database", "space_group": "Ibam", "cell": {"a": 8.126, "b": 15.456, "c": 7.434}, "sites": [["Rb", "8j", 0.1603, 0.3513, 0], ["Zr", "4a", 0, 0, 0.25], ["Bi", "8j", 0.1885, 0.1058, 0]]}}, "notes_on_the_results": {"notes": ["With a gap as narrow as this crystal's, r²SCAN+rVV10 can put the wrong valley lowest, as it does in Ge.", "The formation energy is relative to bcc Rb, ω-Zr (lower in r²SCAN+rVV10 than its usual form) and rhombohedral Bi.", "The relaxed crystal is itself among the listed phases, one built by analogy with a form of Rb₂ZrAs₂.", "No moments survive from a start with parallel spins.", "The band gap is indirect, from the zone-boundary point k = (0, 1, 0) to a point near k = (0.61, 0, 0). The least direct gap lies at a point near k = (0.25, 1, 0). Here k is in the reciprocal axes of the conventional cell."], "on_the_method": {"known_error": "On compounds with a large volume per atom in our tests, it missed measured formation enthalpies by 0.06 eV per atom and volumes by 1.7% on average. Its competing phases and elements may have used any of our builds. Put on one zero, their energies agreed within 0.13 meV per atom in nine of ten, but about one magnetic run in fifty ended in another state."}}, "run_times": {"relaxation_and_ground_state": ["The learned potential PET-MAD, first guess at the structure, which DFT may not use (10 atoms): 14 s on 4 vCPUs (Intel Xeon).", "Our DFT code, r²SCAN+rVV10 single point, 3 runs (10 atoms): from 9 s (32 k-points) to 24 s (128 k-points) on 4 vCPUs (Intel Xeon), summing to 51 s.", "Our DFT code, r²SCAN+rVV10 relaxation, 2 runs (10 atoms): 11 s (96 k-points, 2 steps) and 14 s (48 k-points, 6 steps) on 16 vCPUs (Intel Xeon).", "Our DFT code, r²SCAN+rVV10 single point with band energies (10 atoms, 48 k-points, bands at 54 k-points): 9 s on 16 vCPUs (Intel Xeon).", "Our DFT code, r²SCAN+rVV10 single point with band energies, 2 runs (10 atoms, 48 k-points): 13 s (bands at 13 k-points) and 23 s (bands at 11 k-points) on 4 vCPUs (Intel Xeon).", "Our DFT code, r²SCAN+rVV10+SOC single point with band energies, 2 runs (10 atoms, 32 k-points): 16 s (bands at 10 k-points) and 20 s (with a search for the band edges over many further k-points) on 16 vCPUs (Intel Xeon).", "Together these used 25 vCPU-minutes."]}}